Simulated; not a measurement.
{"formula": "Sr3SiO5", "space_group": "I4/mcm", "property": "effective masses", "method": {"name": "r²SCAN without spin–orbit coupling or phonons, as the bare bands' conductivity masses, averaged over each edge's carriers at 300 K", "program": "The DFT code and BoltzTraP2 26.3.1", "known_error": "In our tests against HSE06 with spin–orbit coupling, r²SCAN's mean masses were 8% off for the electrons of 12 semiconductors and 13% off for the holes of nine, which were mostly too light."}, "notes": ["A carrier's mass is the harmonic mean over directions.", "The distance to the next band is the least at one k-point, among the states within 0.1 eV of the edge.", "Coordinates of k are in the reciprocal axes of the conventional cell.", "The remaining notes are on the crystal's structure and ground state.", "The gap in r²SCAN is typically 20 to 30% too narrow, by our tests."], "structure": {"cell": {"a": 6.868, "c": 10.816}, "sites": [["Sr", "4a", 0, 0, 0.25], ["Sr", "8h", 0.1817, 0.6817, 0], ["Si", "4b", 0, 0.5, 0.25], ["O", "4c", 0, 0, 0], ["O", "16l", 0.1331, 0.6331, 0.3421]], "relaxed_in": "r²SCAN", "starting_structure": "a calculated one from the Materials Project"}, "values": {"electron_mass_mₑ": 0.47, "electron_masses_by_direction_mₑ": {"in the ab plane": 0.48, "along c": 0.44}, "electron_density_of_states_mass_mₑ": 0.46, "effective_density_of_conduction_states_at_300_K_per_cm3": 7.8e+18, "conduction_bottom_at": "Γ", "distance_to_the_next_conduction_band_eV": 0.75, "hole_mass_mₑ": 1.9, "hole_masses_by_direction_mₑ": {"in the ab plane": 1.3, "along c": 15}, "hole_density_of_states_mass_mₑ": 8.9, "effective_density_of_valence_states_at_300_K_per_cm3": 6.7e+20, "valence_top_at": "zone-boundary point k = (0.5, 0.5, 0)", "distance_to_the_next_valence_band_eV": 0.0}, "ground_state": {"method": "r²SCAN", "program": "dft", "energy_above_hull_meV_per_atom": 11, "magnetic_order": "none"}, "notes_on_the_results": {"notes": ["The remaining notes are on the crystal's structure and ground state.", "Another structure of this formula, a measured one (COD 4001112) in space group P4/ncc, lies 5 meV per atom below the crystal."]}, "run_times": {"this_property": ["r²SCAN single point with band energies (18 atoms, 75 k-points, bands at 27 k-points): 13 s on 4 vCPUs (AMD EPYC).", "r²SCAN single point with band energies, 5 runs (18 atoms, 75 k-points): from 12 s (bands at 320 k-points) to 22 s (bands at 253 k-points) on 16 vCPUs (AMD EPYC), summing to 84 s.", "BoltzTraP2, band interpolation and Boltzmann transport (18 atoms, 4 bands, 606 irreducible k-points): 12 s on 4 vCPUs (AMD EPYC).", "Together these used 24 vCPU-minutes."]}}